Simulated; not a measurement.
{"formula": "BiHgF5", "space_group": "C2/c", "property": "electric field gradients and quadrupole couplings", "method": {"name": "r²SCAN", "program": "dft", "known_error": "These runs use's own PAW data, which differ from the ground state's."}, "notes": ["Spin–orbit coupling is left out, which can move the gradients at and beside Bi and Hg. In our tests it moved some heavy elements' by next to nothing, and Bi's in Bi₂Se₃ by over half.", "We haven't compared a gradient at Hg with measurement, so the known error doesn't cover it.", "The remaining notes are on the crystal's structure and ground state.", "Without spin–orbit coupling, the gap in r²SCAN of a compound of Pb, Bi or Po can be far wider than the real one, as it is in PbTe and Bi₂Te₃.", "With spin–orbit coupling a gap in r²SCAN is usually too narrow, so it needn't be nearer the real one than the gap without."], "caution": "Some of these results are doubtful; see the notes after them.", "values": {"sites": {"Bi": {"Vzz_1e21_V_per_m2": -11.9, "asymmetry": 0.43, "Vzz_axis": "along b (towards a neighbouring F)", "isotope": "209Bi", "quadrupole_coupling_size_MHz": 122, "highest_NQR_line_MHz": 20.0}, "Hg": {"Vzz_1e21_V_per_m2": 31.8, "asymmetry": 0.36, "isotope": "201Hg", "quadrupole_coupling_size_MHz": 298, "highest_NQR_line_MHz": 152}, "F1": {"Vzz_1e21_V_per_m2": -10.0, "asymmetry": 0.16}, "F2": {"Vzz_1e21_V_per_m2": -5.73, "asymmetry": 0.82}, "F3": {"Vzz_1e21_V_per_m2": 9.07, "asymmetry": 0.62}}}, "structure": {"cell": {"a": 7.303, "b": 6.898, "c": 8.235, "beta": 95.33}, "sites": [["Bi", "4e", 0, 0.4612, 0.25], ["Hg", "4a", 0, 0, 0], ["F", "4e", 0, 0.1416, 0.25], ["F", "8f", 0.091, 0.3435, 1.0109], ["F", "8f", 0.2161, 0.1489, 0.6648]], "relaxed_in": "r²SCAN", "starting_structure": "a calculated one from the Alexandria database"}, "ground_state": {"method": "r²SCAN", "program": "dft", "energy_above_hull_meV_per_atom": 75, "magnetic_order": "none"}, "notes_on_the_results": {"notes": ["The gradients are for atoms at rest. Vzz is the tensor's principal value of largest size. A coupling is the size of eQVzz/h, for the isotope's tabulated quadrupole moment Q (Stone, IAEA, INDC(NDS)-0833, 2021, and for Bi arXiv:2503.19488). A site's number counts its element's sites in the structure's order.", "By Löwdin's projections in the DFT code, Bi's p orbital along the axis of Vzz holds 0.46 electrons, and the two across it 0.41 each on average. These counts move charge from anions to cations, so they compare only between sites with like neighbours, and to about 0.03 electron. In our tests an imbalance of under 0.2 electron followed the gradient poorly.", "Where the asymmetry is near 1, Vzz's sign and axis say little.", "The remaining notes are on the crystal's structure and ground state.", "The crystal's relaxation moved far from the starting structure."]}, "run_times": {"this_property": ["r²SCAN single point with electric field gradients (14 atoms, 192 k-points): 26 s on 4 vCPUs (Intel Xeon).", "r²SCAN single point (14 atoms, 192 k-points): 39 s on 4 vCPUs (Intel Xeon).", "Together these used 4.3 vCPU-minutes."]}}